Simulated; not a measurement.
{"formula": "CaAl2Si2O8", "space_group": "P-1", "property": "point defect", "of": {"defect": "Ca vacancy", "site": ["Ca", "2i", 0.2677, 0.4224, 0.5]}, "method": {"name": "r²SCAN supercell at one k-point, searched from several starting structures in PBEsol, corrected for its size, and set against HSE06's band edges", "program": "VASP 6.6.1, with our DFT code for the band edges and the permittivity, and pydefect 0.10.1 for the correction"}, "notes": ["Only the nearest neighbours are listed, so longer bonds may be left out.", "The remaining notes are on the crystal's structure and ground state.", "The gap in r²SCAN is typically 20 to 30% too narrow, by our tests."], "caution": "Some of these results are doubtful; see the notes after them.", "structure": {"cell": {"a": 8.149, "b": 8.765, "c": 9.474, "alpha": 89.68, "beta": 82.3, "gamma": 84.89}, "sites": [["Ca", "2i", 0.1892, 0.0816, 0.0767], ["Ca", "2i", 0.2677, 0.4224, 0.5], ["Al", "2i", 0.0238, 0.7778, 0.555], ["Al", "2i", 0.1114, 0.7278, 0.0475], ["Al", "2i", 0.3802, 0.4324, 0.8101], ["Al", "2i", 0.4997, 0.0598, 0.3112], ["Si", "2i", 0.0016, 0.4458, 0.2061], ["Si", "2i", 0.1064, 0.07, 0.706], ["Si", "2i", 0.4044, 0.7607, 0.4459], ["Si", "2i", 0.4762, 0.7462, 0.9544], ["O", "2i", 0.0066, 0.0651, 0.331], ["O", "2i", 0.0088, 0.7002, 0.8982], ["O", "2i", 0.026, 0.12, 0.8703], ["O", "2i", 0.0664, 0.3778, 0.3531], ["O", "2i", 0.089, 0.2071, 0.5901], ["O", "2i", 0.1337, 0.5592, 0.1377], ["O", "2i", 0.1828, 0.4658, 0.7539], ["O", "2i", 0.2282, 0.6983, 0.5108], ["O", "2i", 0.2924, 0.8255, 0.0217], ["O", "2i", 0.295, 0.0102, 0.7122], ["O", "2i", 0.3725, 0.9148, 0.3596], ["O", "2i", 0.3955, 0.2802, 0.9289], ["O", "2i", 0.4329, 0.1314, 0.1536], ["O", "2i", 0.4455, 0.5958, 0.8723], ["O", "2i", 0.4748, 0.2154, 0.4325], ["O", "2i", 0.4974, 0.3887, 0.6414]], "relaxed_in": "r²SCAN", "starting_structure": "a calculated one from the Materials Project"}, "values": {"stable_charges": null, "transition_levels": null, "formation_energy_with_fermi_level_at_valence_band_top_eV": null, "formation_energy_with_fermi_level_in_mid_gap_eV": null}, "ground_state": {"method": "r²SCAN", "program": "our DFT code", "energy_above_hull_meV_per_atom": 4, "magnetic_order": "none"}, "notes_on_the_results": {"notes": ["Charges from +2 to −2 were calculated, in a supercell of 104 atoms whose images lie 11.4 Å apart. There, at one mean-value k-point, away from Γ, VASP relaxed 49 defect structures with PBEsol, and then, with r²SCAN, the best at each charge that the defect held. A relaxation stops, often at its first step in the second functional, once it is predicted to gain under 4 meV more in the first or 8 meV in the second, and that gain is counted. One that runs out of steps may have up to 50 meV left. The size correction (after Kumagai and Oba) uses a static permittivity of 5.5 to 10.2 by axis. Of two sites it is on the one that is lowest at a charge of −2, by 0.07 eV in PBEsol. Its other charges were started only there, and on another site its levels may differ.", "The band edges are HSE06's, by our DFT code, 6.7 eV apart. Aligned by the mean electrostatic potential, HSE06's valence-band top lies 0.84 eV below r²SCAN's, and its conduction-band bottom 0.27 eV above r²SCAN's, whose gap is 5.61 eV with the supercell's settings. Unless it is said below, a deep level stays put while those edges move, so its depth changes by that edge's shift.", "The defect's levels aren't settled, since at a charge of 0 a run didn't finish or didn't settle.", "The study goes on without counting those runs of the defect, so none of the numbers below is settled. As the Fermi level rises through the gap, the defect's charge goes from +1 to −1, then −2. (+1/−1) isn't settled: at a charge of 0, a state that holds its hole may be missing. The charge of +1 may not be stable at all, since the state at a charge of 0 may lie lower. (−1/−2) lies 2.64 eV above the valence-band top and 4.08 eV below the conduction-band bottom: its hole traps itself on a pair of O that were 2.62 Å apart. That comes from the closed shell's own orbital, counted from the band edge, which avoids the self-interaction that spreads such a carrier. This level moves with that edge, so HSE06's shift is no part of its depth.", "At a charge of −2, its 7 nearest O (at first 2.35 to 2.84 Å away) move about 0.15 Å outwards. At a charge of +1, with one unpaired electron and 77% of the atoms' spin on one O, one O atom nearby moves 3.1 Å, into the empty site, and then has 1 O at 1.37 Å. At a charge of −1 the defect has the trapped hole. It is shared by two O, which close from 2.62 to 2.30 Å and hold 60% and 35% of its orbital.", "Formation energy, not settled: 1.28 eV with the Fermi level in mid-gap (4.76 eV at the valence-band top and −5.44 eV at the conduction-band bottom), under the conditions of growth that favour the defect most, with a chemical potential, counted from the element at 0 K, of −6.39 eV for Ca, in equilibrium with O₂ gas at 1000 K and 1 bar, solid SiO₂ from the Materials Project, solid Al₂SiO₅ from the Materials Project and solid Ca₃Al₂Si₃O₁₂ from the Materials Project. Under the conditions that favour it least, it costs 3.43 eV more. Where the energy is below zero, the defect would form until it had moved the Fermi level. These energies put the crystal 4 meV per atom above its competing phases of other formulas, which is within the functional's error, so it is taken as level with them, which narrows the chemical potentials' range or fixes them.", "At a charge of −1 the defect can capture an electron from the conduction-band bottom, which frees 4.08 eV. Its luminescence isn't settled, since its levels aren't, so these numbers are only for information. The atoms then move, by 3.0 amu^½ Å in mass-weighted distance, and give 1.62 eV to phonons, so the emission peaks at 2.46 eV. Of that relaxation, 0.42 eV is the correction for the cell's size, mostly for the ions' polarisation beyond it. The motion and its forces are only those within the cell. By the forces that set off that motion, the phonons' mean energy is 78 meV, and so the Huang–Rhys factor is 21. That makes the band 0.84 eV wide at half its height in the cold, and 0.88 eV at 300 K. The two states' parabolas cross 0.93 eV up, which is the classical barrier to capture without light. Any error in HSE06's gap passes into these energies.", "At a charge of 0 at least one starting structure didn't settle, or rearranged the whole cell, and is left out. At a charge of 0 or above, the vacancy's holes can bond the anions around it in many ways. So further starting structures brought those anions together, or moved one towards the empty site. The most promising new structures, if any, were also relaxed in r²SCAN, and count where it finds them clearly lower. A still lower one isn't ruled out.", "These further numbers aren't settled. A state at a charge of 0 isn't counted, since this method can't put a further, loosely held hole on the same footing as the trapped first one. If it is counted, then by r²SCAN's own states, at +2, +1, 0, −1 and −2, without the trapped one, the metastable (0/−1) lies 1.03 eV above the valence-band top, and (+1/−2) lies 1.08 eV above the valence-band top. A carrier in a wide orbital is counted from its band edge there, and moves with it from r²SCAN to HSE06. The energy of so spread a hole depends on the cell. At its one k-point, the perfect crystal's highest filled level lies 0.01 eV below the valence-band top.", "Another form of this crystal is 4 meV per atom lower, so this one may be unstable to a distortion that this supercell can't hold."], "on_the_method": {"known_error": "This sort of defect wasn't checked systematically, but donors' levels deeper than 0.1 eV were 0.4 eV from measured ones on average, and anion vacancies' 0.6 eV; formation energies were 0.5 eV off for Schottky and Frenkel pairs, nearly all in halides, and a like calculation of neutral oxygen vacancies was 0.8 eV off."}}, "run_times": {"this_property": ["Our DFT code, r²SCAN single point (52 atoms, 16 k-points): 9 s on 16 vCPUs (AMD EPYC).", "Our DFT code, HSE06 single point (52 atoms, 12 k-points): 2.5 min on 32 vCPUs (AMD EPYC).", "Our DFT code, r²SCAN single point with band energies (52 atoms, 36 k-points, bands at 4 k-points): 17 s on 16 vCPUs (AMD EPYC).", "Our DFT code, r²SCAN DFPT Γ-point phonons, permittivity and Born charges with their ground state (52 atoms, 16 k-points, further k-points of its own for the field's response): 9 s on one H100 GPU.", "pydefect, finite-size charge corrections, 41 runs: 2 to 4 s each on 4 vCPUs, summing to 1.7 min.", "Its runs, timed or not, include those on the perfect crystal, and any on an element, but not those behind its hull of competing phases."]}}